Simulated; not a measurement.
{"formula": "CeO2", "space_group": "Fm-3m", "property": "point defect", "of": {"defect": "interstitial Ru"}, "method": {"name": "r²SCAN supercell at one k-point, searched from several starting structures in PBEsol, relaxed in VASP, given its energies by single points in our DFT code, corrected for its size, and set against HSE06's band edges, with VASP's changes of energy in a larger supercell of 117 atoms", "program": "VASP 6.6.1 for the supercells' structures, with our DFT code for their energies, our DFT code for the band edges and the permittivity, and pydefect 0.10.1 for the correction", "known_error": "Twenty-nine levels of Ti to Cu, nearly all in tetrahedral semiconductors, were 0.2 eV from measured ones on average, but both in gaps of over 3.5 eV were 0.8 too high; formation energies were 0.5 eV off for Schottky and Frenkel pairs, nearly all in halides, and a like calculation of neutral oxygen vacancies was 0.8 eV off; those tests had no larger supercell and no 4d or 5d guest. All those tests but the oxygen vacancies' had VASP's energies for the supercells, and not our DFT code's. The cells weren't relaxed again in our DFT code, which would usually change the energies only slightly. A capture's relaxation and emission peak are more sensitive to that."}, "notes": ["Charges from +4 to 0 were calculated, in a supercell of 60 atoms whose images lie 10.2 Å apart. There, at one mean-value k-point, away from Γ, VASP relaxed eight defect structures with PBEsol, and then, with r²SCAN, the best at each charge that the defect held. A relaxation stops, often at its first step in the second functional, once it is predicted to gain under 4 meV more in the first or 8 meV in the second, and that gain is counted. One that runs out of steps may have up to 50 meV left. The size correction (after Kumagai and Oba) uses a static permittivity of 29.", "The remaining notes are on the crystal's structure and ground state.", "The gap in r²SCAN is typically 20 to 30% too narrow, by our tests."], "caution": "Some of these results are doubtful; see the notes after them.", "values": {"host_band_gap_eV": 3.51, "stable_charges": [4, 3, 2, 1], "further_charges_may_be_stable": true, "transition_levels": [{"charges": "+4/+3", "above_valence_band_eV": 2.08, "below_conduction_band_eV": 1.43}, {"charges": "+3/+2", "above_valence_band_eV": 2.26, "below_conduction_band_eV": 1.25}, {"charges": "+2/+1", "above_valence_band_eV": null, "below_conduction_band_eV": null}], "formation_energy_with_fermi_level_at_valence_band_top_eV": {"+4": -6.43, "+3": -4.34, "+2": -2.09, "+1": null}, "formation_energy_with_fermi_level_in_mid_gap_eV": null, "growth_for_these_energies": {"favours_the_defect": "most", "chemical_potentials_from_elements_at_0_K_eV": {"Ru": 0.0}, "in_equilibrium_with": ["elemental Ru"]}, "unpaired_electrons": {"+4": 0, "+3": 1, "+2": 0}, "capture_of_a_carrier": {"charge_before": 3, "captures": "hole", "zero_phonon_line_eV": 2.08, "relaxation_energy_eV": 1.12, "mean_phonon_energy_meV": 39, "huang_rhys_factor": 28.9, "classical_barrier_to_nonradiative_capture_eV": 0.21, "emission_peak_if_radiative_eV": 0.97, "emission_width_at_300_K_eV": 0.61}}, "structure": {"cell": {"a": 5.438}, "sites": [["Ce", "4a", 0, 0, 0], ["O", "8c", 0.25, 0.25, 0.25]], "relaxed_in": "r²SCAN", "starting_structure": "a measured one from the Crystallography Open Database"}, "ground_state": {"method": "r²SCAN", "program": "our DFT code", "energy_above_hull_meV_per_atom": 0, "magnetic_order": "none"}, "notes_on_the_results": {"notes": ["Aligned by the mean electrostatic potential, HSE06's valence-band top lies 0.56 eV below r²SCAN's, and its conduction-band bottom 0.79 eV above r²SCAN's, whose gap is 2.16 eV with the supercell's settings. Unless it is said below, a deep level stays put while those edges move, so its depth changes by that edge's shift.", "The formation energies and levels are from single points in our DFT code with r²SCAN, at the same k-point, on the structures that VASP relaxed: the perfect cell's and the defect's at charges of +4, +3 and +2. The elements' energies are our DFT code's too, as the chemical potentials are. The structures, the spins, the orbitals that decide which states count, the band masses, the changes in the larger supercell and the relaxation that follows a capture are VASP's. So are r²SCAN's own gap and band edges above.", "With r²SCAN, VASP also relaxed the states that are stable or nearly so in a larger supercell, of 117 atoms whose images lie 12.8 Å apart, and corrected them likewise. That changed their energies by +0.04 eV at +4, +0.03 eV at +3 and −0.09 eV at +2. The results include those changes, while the structures, the relaxation that follows a capture and any other state's energy are the first cell's. Counting from the valence-band top, the first cell alone gave (+4/+3) at 2.10 eV; (+3/+2) at 2.38 eV; (+2/+1) not settled; (+1/0) not settled. A still larger cell might move (+3/+2) by up to as much again, either way.", "The level (+2/+1) isn't settled: at a charge of +1, its electron might trap itself in so polar a crystal, and no distortion that would trap it was calculated. It isn't known whether the defect can turn negative.", "At a charge of +2, it has 6 O at 2.12 Å. At a charge of +3, with one unpaired electron and 67% of the atoms' spin on one Ru, it has 8 O at 2.12 to 2.46 Å. At a charge of +4, it has 8 O at 2.14 Å.", "At a charge of +3 the defect can capture a hole from the valence-band top, which frees 2.08 eV. The atoms then move, by 2.7 amu^½ Å in mass-weighted distance, and give 1.12 eV to phonons, so the emission peaks at 0.97 eV. Of that relaxation, 0.28 eV is the correction for the cell's size, mostly for the ions' polarisation beyond it. The motion and its forces are only those within the cell. By the forces that set off that motion, the phonons' mean energy is 39 meV, and so the Huang–Rhys factor is 29. That makes the band 0.49 eV wide at half its height in the cold, and 0.61 eV at 300 K. The two states' parabolas cross 0.21 eV up, which is the classical barrier to capture without light. Any error in HSE06's gap passes into these energies. Stiff modes rule the phonons' mean energy, so the Huang–Rhys factor is a lower bound. This isn't the light of a transition within Ru's own d or f shells, which wasn't calculated. In our tests in GaN, this method's emission peaks were 0.15 to 0.9 eV too low.", "Where Ru has a partly filled d or f shell, its levels are less sure, since r²SCAN misplaces such a shell. Much of the conduction-band bottom lies on Ce, whose 4f levels r²SCAN misplaces, so the defect's levels are less sure than usual.", "These further numbers aren't settled. With a calculated band mass of 3.3 free-electron masses, a hydrogen-like model would bind the electron at a charge of +1 by roughly 0.22 eV, though it doesn't hold for so tight an orbit.", "Whether a charge more negative than +1 is stable isn't known, since that turns on an energy that this method can't give.", "These numbers aren't settled, and are only for information. With the Fermi level at the valence-band top, the formation energy came out at 1.25 eV or less at a charge of +1 and 4.71 eV or less at 0. A bound isn't a run's energy, but that of the next charge with a weakly bound carrier added. In mid-gap the formation energy came out at 0.60 eV.", "With the Fermi level less than 1.61 eV above the valence-band top its energy is below zero, so it would form until it had pushed the Fermi level back.", "The size correction reaches 1.8 eV in the first supercell, so the energy at a charge of +4 is less sure. The charge +3 is stable by only 0.09 eV, which is within this method's error, so it may not be stable at all. No charge more positive than +4 was calculated, though it may reach one, so a level may be missing, and the formation energy too high. Each charge's spin was chosen at a k-point that splits degenerate levels, and in PBEsol unless another came close there, so a higher one may be the true one. Only its likeliest places were calculated, so a lower one may have been missed. Only the nearest neighbours are listed, so longer bonds may be left out. HSE06 often makes so wide a gap too narrow, by a few tenths of an eV or, in the widest, by over 2 eV, so levels may lie further from one edge or both than is given, and one just inside the true gap may be missed. The edges' error also passes into the formation energies of charged states, and of those with a shallow or localised carrier."]}, "run_times": {"this_property": ["Our DFT code, r²SCAN single point, 5 runs: from 2 s (3 atoms, 6×6×6 k-mesh) to 3.3 min (61 atoms, 1 k-point, spin-polarised, charged cell) on 4 vCPUs, summing to 9.8 min.", "Our DFT code, HSE06 single point with band energies (3 atoms, 6×6×6 k-mesh, bands at 4 k-points): 15 s on 16 vCPUs (AMD EPYC).", "Our DFT code, r²SCAN single point with band energies (3 atoms, 432 k-points, bands at 4 k-points): 3 s on 4 vCPUs (AMD EPYC).", "Our DFT code, r²SCAN DFPT Γ-point phonons, permittivity and Born charges with their ground state (3 atoms, 7×7×7 k-mesh, 8×8×8 k-mesh for the field's response in a reduced basis, 12×12×12 k-mesh for the sum of the electric susceptibility): 41 s on 4 vCPUs (AMD EPYC).", "pydefect, finite-size charge corrections, 15 runs: 2 to 3 s each on 4 vCPUs (AMD EPYC), summing to 31 s.", "Its runs, timed or not, include those on the perfect crystal, and any on an element, but not those behind its hull of competing phases."]}}